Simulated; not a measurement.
{"series": "CH3CH(CH3)NC(CH3)NC(CH3)CH3* → CH3CH(CH3)NC(CH3)NC(CH2)CH3* + H*, on the clean faces of conductors", "what_changes": "the face", "about": "These values are gathered from the members' own records, and the series may have further members that aren't given here. A pair of members is compared in the methods that have both. The methods disagree on it if two put it in opposite orders, each by more than any stated margin, and it's otherwise too close to tell if one is within that margin. Signs are counted likewise. A percentage is null where the mean size is within the margin. Agreement between methods doesn't show that they're right.", "quantities": [{"quantity": "the reaction's energy, in eV", "methods_and_checks": ["Plane-wave PAW DFT. rev-vdW-DF2 made the structures and vibrations, from starts that learned potentials proposed, and r²SCAN+rVV10, optB88-vdW and RPBE are single points on those structures. optB88-vdW is close kin to rev-vdW-DF2, so their agreement shows little, and RPBE has no dispersion, so it binds large fragments too weakly. A star marks what is adsorbed. Each fragment is alone in its cell on a clean face, where a film that grows is crowded and rough. Energies are electronic, with no zero-point energy unless they say so. Against 9 binding energies of H, O and small molecules on Ru, Rh and Ir, derived from measurements, the mean absolute error was 0.33 eV (29% of the mean size) in rev-vdW-DF2, 0.49 (43%) in r²SCAN+rVV10, 0.33 (29%) in optB88-vdW and 0.29 (25%) in RPBE. In rev-vdW-DF2, all of them were too strong. RPBE's error is mostly that of NH₃ and two alkanes, which it binds too weakly or not at all. In rev-vdW-DF2, 7 differences between them of over 0.2 eV (0.61 on average) were 25% off, and 100% had the right sign. So rev-vdW-DF2 missed our pass mark (0.2 eV and 25%, with differences under 50% off and 85% right in sign). Trends between faces are barely tested. No measured case had a halogen, a precursor or a large ligand, or was on Mo or a compound."], "members": [{"member": "CoSi(100)", "rev-vdW-DF2": -0.32, "r²SCAN+rVV10": -0.38, "optB88-vdW": -0.28, "RPBE": -0.32}, {"member": "Cu(111)", "rev-vdW-DF2": -0.16, "r²SCAN+rVV10": -0.32, "optB88-vdW": -0.12, "RPBE": -0.1}, {"member": "NiAl(110)", "rev-vdW-DF2": -0.15, "r²SCAN+rVV10": -0.32, "optB88-vdW": -0.06, "RPBE": -0.07}, {"member": "δ-Ni₂Si(100)", "rev-vdW-DF2": -0.08, "r²SCAN+rVV10": -0.11, "optB88-vdW": 0.0, "RPBE": 0.16}], "agreement": {"margin": 0.05, "all methods but RPBE": {"on_each_member's_sign": {"agree": 3, "disagree": 0, "too_close_to_tell": 1}, "on_each_pair's_order": {"agree": 5, "disagree": 0, "too_close_to_tell": 1}}, "all methods": {"on_each_member's_sign": {"agree": 3, "disagree": 1}, "on_each_pair's_order": {"agree": 5, "disagree": 0, "too_close_to_tell": 1}}, "r²SCAN+rVV10 against rev-vdW-DF2": {"on_each_member's_sign": {"agree": 4, "disagree": 0}, "on_each_pair's_order": {"agree": 5, "disagree": 0, "too_close_to_tell": 1}, "mean_difference": -0.105, "mean_absolute_difference_as_percent_of_the_mean_size": 59.2, "mean_absolute_difference_in_changes_between_members_as_percent_of_their_mean_size": 71.2}, "optB88-vdW against rev-vdW-DF2": {"on_each_member's_sign": {"agree": 3, "disagree": 0, "too_close_to_tell": 1}, "on_each_pair's_order": {"agree": 5, "disagree": 0, "too_close_to_tell": 1}, "mean_difference": 0.0625, "mean_absolute_difference_as_percent_of_the_mean_size": 35.2, "mean_absolute_difference_in_changes_between_members_as_percent_of_their_mean_size": 26.0}, "RPBE against rev-vdW-DF2": {"on_each_member's_sign": {"agree": 3, "disagree": 1}, "on_each_pair's_order": {"agree": 5, "disagree": 0, "too_close_to_tell": 1}, "mean_difference": 0.095, "mean_absolute_difference_as_percent_of_the_mean_size": 53.5, "mean_absolute_difference_in_changes_between_members_as_percent_of_their_mean_size": 101.4}}}, {"quantity": "the barrier, as the rise from the reactants to the highest of them, the top and the products, in eV", "methods_and_checks": ["Plane-wave PAW DFT. rev-vdW-DF2 made the structures and vibrations, from starts that learned potentials proposed, and r²SCAN+rVV10, optB88-vdW and RPBE are single points on those structures. optB88-vdW is close kin to rev-vdW-DF2, so their agreement shows little, and RPBE has no dispersion, so it binds large fragments too weakly. A star marks what is adsorbed. Each fragment is alone in its cell on a clean face, where a film that grows is crowded and rough. Energies are electronic, with no zero-point energy unless they say so. Against 15 barriers of small molecules on Ru, Rh, Ir and NiAl, derived from measurements (three are those of functionals that match molecular beams, one of them RPBE), the mean absolute error was 0.41 eV (46% of the mean size) in rev-vdW-DF2, 0.50 (55%) in r²SCAN+rVV10, 0.35 (39%) in optB88-vdW and 0.16 (18%) in RPBE. On average rev-vdW-DF2 put the 7 from the gas 0.56 eV (77%) too low, the 5 splittings on the surface 0.29 eV (31%) too low and the 3 recombinations 0.28 eV (22%) too high. In rev-vdW-DF2, 29 differences between them of over 0.2 eV (0.87 on average) were 58% off, and 86% had the right sign. So rev-vdW-DF2 missed our pass mark (0.2 eV and 25%, with differences under 50% off and 85% right in sign). RPBE met it. Trends between faces are barely tested. No measured case had a halogen, a precursor or a large ligand, or was on Mo or a silicide."], "members": [{"member": "CoSi(100)", "rev-vdW-DF2": 0.28, "r²SCAN+rVV10": 0.27, "optB88-vdW": 0.39, "RPBE": 0.28}, {"member": "Cu(111)", "rev-vdW-DF2": 0.62, "r²SCAN+rVV10": 0.7, "optB88-vdW": 0.63, "RPBE": 0.47}, {"member": "NiAl(110)", "rev-vdW-DF2": 0.76, "r²SCAN+rVV10": 0.7, "optB88-vdW": 0.86, "RPBE": 0.83}, {"member": "δ-Ni₂Si(100)", "rev-vdW-DF2": 0.61, "r²SCAN+rVV10": 0.59, "optB88-vdW": 0.64, "RPBE": 0.73}], "agreement": {"margin": 0.05, "all methods but RPBE": {"on_each_member's_sign": {"agree": 4, "disagree": 0}, "on_each_pair's_order": {"agree": 4, "disagree": 0, "too_close_to_tell": 2}}, "all methods": {"on_each_member's_sign": {"agree": 4, "disagree": 0}, "on_each_pair's_order": {"agree": 4, "disagree": 1, "too_close_to_tell": 1}}, "r²SCAN+rVV10 against rev-vdW-DF2": {"on_each_member's_sign": {"agree": 4, "disagree": 0}, "on_each_pair's_order": {"agree": 4, "disagree": 0, "too_close_to_tell": 2}, "mean_difference": -0.0025, "mean_absolute_difference_as_percent_of_the_mean_size": 7.5, "mean_absolute_difference_in_changes_between_members_as_percent_of_their_mean_size": 29.7}, "optB88-vdW against rev-vdW-DF2": {"on_each_member's_sign": {"agree": 4, "disagree": 0}, "on_each_pair's_order": {"agree": 5, "disagree": 0, "too_close_to_tell": 1}, "mean_difference": 0.0625, "mean_absolute_difference_as_percent_of_the_mean_size": 11.0, "mean_absolute_difference_in_changes_between_members_as_percent_of_their_mean_size": 25.5}, "RPBE against rev-vdW-DF2": {"on_each_member's_sign": {"agree": 4, "disagree": 0}, "on_each_pair's_order": {"agree": 5, "disagree": 0, "too_close_to_tell": 1}, "mean_difference": 0.01, "mean_absolute_difference_as_percent_of_the_mean_size": 15.0, "mean_absolute_difference_in_changes_between_members_as_percent_of_their_mean_size": 60.7}}}]}